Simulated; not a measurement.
{"formula": "Ag2GaAlSe4", "space_group": "I-4", "property": "electronic permittivity and Born charges", "method": {"name": "HSE06 perturbation theory, with the ions held, on the structure from r²SCAN+rVV10", "program": "dft", "known_error": "In our tests of HSE06 on 19 crystals without moments, the electronic permittivity was typically 2% from the measured one, and at worst 35% too low."}, "notes": ["The indices and the reflectance, at normal incidence, hold well below the gap and above the vibrations, and the polarisability is by Clausius and Mossotti's relation. A single permittivity is a mean over directions, and the single index and the reflectance follow from the mean electronic permittivity. The principal indices are listed lowest first, and the birefringence is their spread.", "Tensors have x along a and y in the plane of a and b, and a Born tensor is that of the atom at its site's listed position, with a row for each direction of the field. An element's sites are numbered in the structure's order.", "The structure's stability wasn't tested in HSE06.", "The remaining notes are on the crystal's structure and ground state.", "r²SCAN+rVV10 puts Cu's and Ag's filled d levels too high, so such a compound's gap is typically 0.6 to 1.1 eV too narrow, and can close."], "caution": "Some of these results are doubtful; see the notes after them.", "values": {"electronic_permittivity": 6.36, "refractive_index": 2.52, "principal_refractive_indices": [2.488, 2.538, 2.538], "birefringence": 0.049, "reflectance_below_the_gap": 0.187, "electronic_polarisability_Å3_per_formula_unit": 29.8, "electronic_permittivity_tensor": [[6.44, 0, 0], [0, 6.44, 0], [0, 0, 6.19]], "born_charges_e": [{"site": "Ag1", "mean": 1.14, "tensor": [[1.24, -0.06, 0], [0.06, 1.24, 0], [0, 0, 0.93]]}, {"site": "Ag2", "mean": 1.13, "tensor": [[1.22, 0.03, 0], [-0.03, 1.22, 0], [0, 0, 0.95]]}, {"site": "Ga", "mean": 2.71, "tensor": [[2.67, -0.12, 0], [0.12, 2.67, 0], [0, 0, 2.8]]}, {"site": "Al", "mean": 2.55, "tensor": [[2.49, 0.38, 0], [-0.38, 2.49, 0], [0, 0, 2.65]]}, {"site": "Se", "mean": -1.88, "tensor": [[-1.72, -0.06, 0.03], [0.06, -2.1, -0.7], [0.08, -0.6, -1.83]]}]}, "structure": {"cell": {"a": 5.984, "c": 10.888}, "sites": [["Ag", "2a", 0, 0, 0], ["Ag", "2c", 0, 0.5, 0.25], ["Ga", "2b", 0, 0, 0.5], ["Al", "2d", 0, 0.5, 0.75], ["Se", "8g", 0.2163, 0.251, 0.626]], "relaxed_in": "r²SCAN+rVV10", "starting_structure": "a calculated one from the Open Quantum Materials Database"}, "ground_state": {"method": "r²SCAN+rVV10", "program": "dft", "energy_above_hull_meV_per_atom": 1, "magnetic_order": "none"}, "notes_on_the_results": {"notes": ["Where the gap without exact exchange is narrow or closed, as it is here, HSE06's electronic permittivity can be far off."]}, "run_times": {"this_property": ["HSE06 single point (8 atoms, 4×4×4 k-mesh): 29 s on 16 vCPUs (AMD EPYC).", "HSE06 DFPT permittivity and Born charges with their ground state (8 atoms, 4×4×4 k-mesh, 4×4×4 k-mesh for the field's response in a reduced basis, 2×2×2 k-mesh for the exact exchange in that response): 9.2 min on 32 vCPUs (Intel Xeon).", "Together these used 5.0 vCPU-hours."]}}